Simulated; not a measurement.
{"material": "amorphous SiO₂/largely crystalline HfO₂ with an oxide layer of 75% Mo and 25% Pb", "family": "dipole layers between amorphous silica and largely crystalline hafnia", "design": {"dopant": "Mo", "codopant": "Pb", "share": 25}, "added_cations_1e14_per_cm2": {"Mo": 5.44, "Pb": 1.81}, "method": "Learned potentials made this structure. NEP89 quenched the two films, and PET-MAD relaxed them, and then, with every mass set to 25 u, melted the middle of the stack at 5000 K, held it at 3200 K for 4.5 ps, cooled it to 1400 K in 9 ps and then to 100 K, and relaxed it. r²SCAN at 500 eV (PAW, Γ point, dipole correction) then relaxed it for up to 12 steps, towards 0.12 eV/Å. Atoms tagged 0 stayed where the potentials put them, and those tagged 2 moved as one body. The undoped stacks' and crystalline oxides' values were calculated beforehand in the DFT code, with the same PAW files. A threshold shift is the vacuum step of a blank, which is the same stack with a layer of HfO₂, less this stack's.", "check_against_measurements": "This method missed its check: for six elements, differences between mean shifts were 0.32 V off, where 0.25 was allowed and predicting no change gives 0.44. That supports a large change's direction, and not its size. The other quantities are unchecked. No measured shift was compared for Mo. No measured shift was compared for Pb.", "limits": "There is no silicon channel, gate metal or fixed charge, and the layer was put at the interface by hand. The potentials have no explicit long-range electrostatics. PET-MAD's energies favour large dipoles more than r²SCAN's do, so it probably exaggerates differences between layers. The slab's free faces can set its gap. The melt's height is fixed by an assumed volume for each oxide, which the added thickness mostly repeats.", "note": "This is one small glass. Its step scatters from glass to glass by 0.6 to 1.2 V, depending on the layer, so only the mean of many is a prediction. A state's shares are as the DFT code divides it among the atoms, and another division would give other shares.", "zero_of_the_shifts": "The blank only adds HfO₂ to HfO₂, which should shift nothing, yet its vacuum step lies 0.26 ± 0.05 V from that of the stack with no layer, for an unknown cause. So the zero of these shifts is unsure by about that much, and those from the blank were mostly more negative than the measured ones.", "threshold_shift_of_all_cells_V": {"mean": -0.467, "standard_error": 0.072, "cells": 124, "mean_from_the_stack_with_no_layer": -0.209}, "r2SCAN": {"vacuum_step_hafnia_less_silica_eV": -0.962, "slab_gap_eV": 2.258, "highest_filled_state_shares": {"Si": 0.0, "O": 0.94, "Hf": 0.06, "Pb": 0.0, "Mo": 0.0}, "lowest_empty_state_shares": {"Si": 0.0, "O": 0.36, "Hf": 0.04, "Pb": 0.0, "Mo": 0.6}, "threshold_shift_V": -0.879, "largest_force_left_eV_per_angstrom": 0.641, "dopants": {"Mo": {"effective_coordination_number": 4.1, "oxygen_bond_angstrom": 1.79, "share_of_its_oxygens_on_Si": 0.0, "share_of_its_oxygens_on_Hf": 0.65}, "Pb": {"effective_coordination_number": 3.73, "oxygen_bond_angstrom": 2.383, "share_of_its_oxygens_on_Si": 0.14, "share_of_its_oxygens_on_Hf": 0.43}}, "Si_O_Si_bridges": 47, "oxygens_on_one_Si": 2, "O_O_bonds": 0}, "structure_from_the_learned_potentials": {"cell_angstrom": [10.5, 10.5, 31.0], "elements": "Si O O O O Si Si O O O Si O Si O O Si Si O Si Si O O O O O O O Si O O Si O O O O O O O Si O Si Si O O Si O Si O O O O Si O O O O Si O O O Si O O Si O O Si O O Si Si Si O O O O Hf O O Hf Hf O O O O O Hf O O O O O Hf O O O Hf O O O O O O Hf O O Hf Hf Hf O O O O O Hf O O Hf Hf Hf O O Hf O O Hf O O O O Hf Hf O O Hf O Hf O Hf Hf O Hf Hf O O O O O O Pb Mo O O Mo O O O Pb O O O Mo Mo O O O O Mo O Mo O O", "tags": "1111101001001000110101010100110100111100100110101001001000011110010110111121112112111211121211222122111121221212211111122222212121221122221222221111111111111111111111111111", "positions_angstrom": [[8.785, 3.006, 12.601], [5.869, 0.196, 13.103], [3.082, 8.633, 11.444], [9.008, 9.915, 12.938], [8.963, 4.475, 13.204], [1.683, 9.349, 6.121], [9.152, 6.825, 9.824], [3.358, 4.165, 8.717], [4.925, 0.256, 5.878], [8.058, 7.84, 10.506], [9.61, 0.079, 6.305], [5.833, 0.377, 8.345], [3.507, 2.224, 11.683], [0.012, 7.313, 8.997], [5.95, 8.423, 5.549], [5.747, 9.278, 8.615], [8.29, 1.79, 10.172], [2.554, 3.428, 12.248], [7.364, 8.308, 6.393], [6.257, 1.529, 12.331], [2.105, 6.207, 7.964], [0.805, 5.405, 12.978], [8.967, 1.576, 6.127], [9.946, 1.863, 12.878], [4.511, 8.769, 7.67], [5.778, 9.072, 10.204], [7.072, 8.589, 7.976], [4.584, 9.181, 6.076], [9.445, 0.689, 10.596], [3.058, 0.717, 12.073], [1.116, 0.447, 8.426], [5.005, 2.53, 12.17], [8.209, 4.13, 6.817], [3.106, 8.949, 5.398], [9.194, 7.15, 13.378], [3.186, 6.092, 12.363], [6.91, 1.253, 10.846], [5.827, 0.055, 15.859], [8.014, 2.541, 7.049], [8.266, 6.064, 8.718], [8.403, 8.548, 13.558], [0.682, 6.831, 7.593], [0.907, 7.991, 6.514], [0.85, 10.058, 12.185], [6.604, 8.072, 11.187], [1.533, 2.036, 8.411], [9.987, 0.394, 12.122], [8.243, 2.182, 8.621], [1.658, 5.102, 10.476], [2.145, 10.183, 7.433], [6.48, 2.259, 6.642], [2.227, 10.032, 11.334], [10.131, 0.107, 7.863], [10.202, 5.732, 6.937], [7.409, 2.348, 13.193], [7.892, 6.78, 6.224], [8.597, 5.654, 7.168], [3.987, 2.076, 7.451], [8.492, 9.428, 5.986], [9.614, 5.946, 11.085], [2.055, 4.966, 12.061], [3.699, 6.609, 9.827], [8.667, 3.149, 10.986], [5.31, 1.259, 7.082], [0.48, 10.253, 5.427], [3.55, 2.075, 10.08], [3.064, 2.584, 8.649], [1.648, 10.343, 9.848], [5.42, 7.042, 11.583], [2.675, 5.5, 9.284], [3.823, 7.167, 11.332], [9.759, 5.794, 12.69], [9.321, 8.839, 19.826], [10.456, 5.805, 18.04], [1.983, 9.264, 23.788], [8.553, 5.974, 19.921], [3.104, 8.307, 18.539], [0.464, 4.943, 21.948], [8.982, 9.264, 23.787], [3.743, 0.451, 20.15], [1.814, 8.476, 21.562], [3.734, 8.938, 25.601], [1.924, 7.179, 19.816], [7.464, 0.743, 17.684], [3.953, 10.128, 21.978], [1.979, 1.292, 23.587], [8.904, 8.43, 21.818], [7.403, 2.364, 21.152], [4.804, 9.128, 19.754], [5.482, 4.013, 23.787], [3.545, 7.586, 21.883], [8.983, 4.016, 23.79], [5.247, 8.369, 21.596], [7.621, 10.129, 21.948], [3.732, 1.246, 25.541], [0.231, 6.498, 25.552], [3.734, 10.377, 24.07], [7.169, 7.494, 21.546], [7.233, 6.496, 25.546], [1.984, 4.016, 23.785], [0.299, 2.241, 21.386], [5.412, 6.72, 20.119], [1.873, 8.55, 16.986], [1.836, 3.485, 21.52], [0.235, 3.686, 25.6], [4.658, 4.942, 15.776], [5.482, 7.792, 25.177], [0.232, 10.379, 24.071], [5.318, 3.286, 21.661], [7.231, 3.687, 25.602], [0.12, 7.418, 21.553], [0.232, 8.94, 25.6], [8.98, 1.293, 23.59], [4.753, 8.423, 17.185], [0.432, 5.871, 20.08], [5.581, 1.095, 19.437], [9.723, 9.799, 17.121], [7.187, 2.305, 19.079], [5.594, 10.176, 17.825], [8.982, 7.793, 25.178], [8.984, 6.544, 23.593], [3.734, 6.496, 25.549], [5.482, 2.541, 25.176], [5.48, 1.292, 23.59], [0.232, 1.246, 25.543], [9.126, 1.246, 21.509], [7.231, 8.938, 25.601], [5.602, 7.276, 15.122], [5.48, 6.54, 23.593], [6.969, 8.435, 12.732], [8.982, 2.541, 25.176], [1.982, 7.794, 25.181], [6.836, 4.921, 21.958], [2.124, 9.684, 19.993], [0.233, 5.131, 24.078], [5.483, 9.263, 23.785], [3.733, 5.13, 24.076], [7.233, 1.245, 25.548], [5.569, 9.226, 14.46], [7.233, 5.128, 24.075], [1.981, 6.544, 23.596], [1.983, 2.541, 25.173], [7.234, 10.379, 24.074], [3.732, 3.687, 25.601], [6.469, 6.081, 17.733], [3.562, 0.044, 18.07], [6.03, 4.051, 19.804], [3.642, 6.391, 17.771], [3.631, 2.272, 20.997], [8.077, 0.781, 15.428], [6.844, 5.728, 20.324], [4.442, 2.249, 14.94], [8.652, 5.141, 15.899], [5.134, 6.539, 16.749], [10.476, 10.047, 21.996], [1.458, 0.574, 15.618], [3.15, 2.923, 17.344], [1.336, 1.641, 17.668], [6.043, 2.807, 17.253], [8.58, 3.586, 18.338], [3.522, 9.205, 14.537], [9.598, 4.504, 17.146], [1.907, 9.379, 15.378], [3.809, 4.523, 22.013], [8.926, 0.946, 19.511], [0.705, 8.617, 14.472], [0.207, 3.293, 16.469], [4.564, 3.2, 16.332], [1.56, 4.262, 19.767], [8.67, 9.815, 18.482], [7.77, 9.012, 14.963], [7.19, 8.846, 18.224]]}, "structure_after_r2SCAN": {"cell_angstrom": [10.5, 10.5, 31.0], "elements": "Si O O O O Si Si O O O Si O Si O O Si Si O Si Si O O O O O O O Si O O Si O O O O O O O Si O Si Si O O Si O Si O O O O Si O O O O Si O O O Si O O Si O O Si O O Si Si Si O O O O Hf O O Hf Hf O O O O O Hf O O O O O Hf O O O Hf O O O O O O Hf O O Hf Hf Hf O O O O O Hf O O Hf Hf Hf O O Hf O O Hf O O O O Hf Hf O O Hf O Hf O Hf Hf O Hf Hf O O O O O O Pb Mo O O Mo O O O Pb O O O Mo Mo O O O O Mo O Mo O O", "tags": "1111101001001000110101010100110100111100100110101001001000011110010110111121112112111211121211222122111121221212211111122222212121221122221222221111111111111111111111111111", "positions_angstrom": [[8.802, 3.056, 12.623], [5.937, 0.229, 13.227], [3.051, 8.602, 11.46], [9.001, 9.976, 12.898], [8.984, 4.53, 13.236], [1.683, 9.349, 6.121], [9.146, 6.837, 9.828], [3.358, 4.165, 8.717], [4.925, 0.256, 5.878], [8.058, 7.861, 10.5], [9.61, 0.079, 6.305], [5.833, 0.377, 8.345], [3.536, 2.198, 11.681], [0.012, 7.313, 8.997], [5.95, 8.423, 5.549], [5.747, 9.278, 8.615], [8.291, 1.831, 10.191], [2.563, 3.4, 12.219], [7.364, 8.308, 6.393], [6.311, 1.553, 12.422], [2.105, 6.207, 7.964], [0.837, 5.398, 12.969], [8.967, 1.576, 6.127], [9.987, 1.915, 12.867], [4.511, 8.769, 7.67], [5.792, 9.088, 10.212], [7.072, 8.589, 7.976], [4.584, 9.181, 6.076], [9.481, 0.754, 10.579], [3.073, 0.691, 12.055], [1.116, 0.447, 8.426], [5.01, 2.497, 12.241], [8.209, 4.13, 6.817], [3.106, 8.949, 5.398], [9.357, 7.244, 13.388], [3.228, 6.044, 12.353], [6.939, 1.276, 10.916], [6.453, 0.395, 16.105], [8.014, 2.541, 7.049], [8.266, 6.064, 8.718], [8.465, 8.595, 13.551], [0.682, 6.831, 7.593], [0.907, 7.991, 6.514], [0.842, 10.061, 12.173], [6.623, 8.108, 11.231], [1.533, 2.036, 8.411], [10.004, 0.441, 12.107], [8.243, 2.182, 8.621], [1.655, 5.101, 10.471], [2.145, 10.183, 7.433], [6.48, 2.259, 6.642], [2.221, 10.012, 11.334], [10.131, 0.107, 7.863], [10.202, 5.732, 6.937], [7.455, 2.395, 13.249], [7.892, 6.78, 6.224], [8.597, 5.654, 7.168], [3.987, 2.076, 7.451], [8.492, 9.428, 5.986], [9.613, 5.971, 11.1], [2.076, 4.943, 12.047], [3.707, 6.599, 9.84], [8.661, 3.196, 11.005], [5.31, 1.259, 7.082], [0.48, 10.253, 5.427], [3.588, 2.079, 10.075], [3.064, 2.584, 8.649], [1.655, 10.333, 9.841], [5.437, 7.068, 11.592], [2.675, 5.5, 9.284], [3.841, 7.158, 11.347], [9.801, 5.836, 12.705], [9.708, 9.216, 20.34], [10.891, 5.983, 18.599], [2.56, 9.507, 24.33], [9.127, 6.246, 20.489], [3.613, 8.716, 18.962], [1.051, 5.212, 22.467], [9.559, 9.507, 24.329], [4.375, 0.714, 20.68], [2.321, 8.814, 22.012], [4.311, 9.181, 26.143], [2.41, 7.552, 20.232], [8.097, 1.181, 18.044], [4.526, 10.349, 22.505], [2.556, 1.535, 24.129], [9.439, 8.695, 22.333], [8.001, 2.665, 21.682], [5.236, 9.316, 20.228], [6.06, 4.256, 24.329], [4.015, 7.82, 22.357], [9.56, 4.259, 24.332], [5.715, 8.572, 22.062], [8.237, 10.421, 22.488], [4.309, 1.488, 26.083], [0.808, 6.74, 26.094], [4.311, 10.62, 24.612], [7.696, 7.74, 22.114], [7.81, 6.739, 26.088], [2.561, 4.259, 24.327], [0.896, 2.479, 21.914], [6.019, 6.94, 20.597], [2.315, 8.996, 17.425], [2.412, 3.756, 22.067], [0.812, 3.929, 26.142], [5.419, 5.152, 16.449], [6.059, 8.035, 25.719], [0.809, 10.622, 24.613], [5.888, 3.53, 22.233], [7.808, 3.929, 26.144], [0.653, 7.698, 22.022], [0.809, 9.183, 26.142], [9.557, 1.535, 24.132], [5.224, 8.939, 17.495], [1.019, 6.146, 20.583], [6.276, 1.222, 20.062], [10.143, 10.0, 17.572], [7.702, 2.593, 19.602], [6.082, 10.752, 18.096], [9.559, 8.035, 25.72], [9.561, 6.786, 24.135], [4.311, 6.739, 26.091], [6.059, 2.784, 25.718], [6.057, 1.534, 24.132], [0.809, 1.489, 26.085], [9.689, 1.514, 22.029], [7.808, 9.18, 26.143], [5.651, 7.585, 15.342], [6.057, 6.782, 24.135], [7.032, 8.426, 12.77], [9.56, 2.784, 25.718], [2.559, 8.036, 25.723], [7.45, 5.15, 22.54], [2.672, 10.05, 20.475], [0.81, 5.374, 24.62], [6.061, 9.506, 24.327], [4.31, 5.373, 24.618], [7.81, 1.488, 26.09], [5.782, 9.574, 14.823], [7.81, 5.371, 24.617], [2.558, 6.786, 24.138], [2.56, 2.784, 25.715], [7.811, 10.622, 24.616], [4.309, 3.93, 26.143], [7.061, 6.806, 17.901], [4.112, 0.528, 18.599], [6.565, 4.32, 20.374], [4.18, 6.834, 18.227], [4.232, 2.528, 21.541], [8.831, 0.634, 15.722], [7.437, 5.977, 20.939], [4.61, 2.59, 15.437], [9.336, 5.602, 16.168], [5.58, 7.0, 17.09], [11.07, 10.28, 22.527], [1.956, 1.165, 16.392], [3.348, 3.581, 17.721], [1.768, 2.193, 18.473], [6.054, 2.581, 17.923], [8.619, 4.104, 18.561], [3.75, 9.779, 14.995], [9.941, 4.865, 17.555], [2.194, 9.99, 15.921], [4.39, 4.777, 22.562], [9.458, 1.331, 19.985], [0.821, 9.528, 15.003], [0.455, 3.493, 17.081], [4.873, 3.467, 16.859], [2.149, 4.522, 20.294], [9.112, 10.191, 18.952], [7.987, 9.053, 15.019], [7.579, 9.352, 18.679]]}, "run_times": ["melt and quench of 2 cells with the learned potential PET-MAD, 64 runs (172 atoms): 2,298 to 9,386 s each on 4 vCPUs (AMD EPYC, Intel Xeon).", "r²SCAN relaxation, 128 runs (172 atoms): 112 to 1,208 s each on 16 vCPUs (AMD EPYC, Intel Xeon).", "HSE06 single point, 4 runs (172 atoms): 526 to 946 s each on 16 vCPUs (AMD EPYC, Intel Xeon)."]}